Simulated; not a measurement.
{"formula": "BaMg5Cu2", "space_group": "Immm", "property": "plasma frequency and Fermi velocity", "method": {"name": "r²SCAN", "program": "The DFT code and BoltzTraP2 26.3.1", "known_error": "In our tests on 28 metals, its plasma frequencies missed the measured ones by 13% in the median and were mostly too high, most of all in the magnets Fe and FeSn, at 1.7 and 2.6 times the measured."}, "notes": ["BoltzTraP2 interpolated the bands from 1272 irreducible k-points. The sums over the Fermi surface are at 300 K, without spin–orbit coupling. The plasma frequency is Drude's, unscreened. All electrons are taken to have one mean free path λ, which isn't calculated. Correlations that make electrons heavier are left out."], "structure": {"cell": {"a": 4.338, "b": 8.167, "c": 10.705}, "sites": [["Ba", "2a", 0, 0, 0], ["Mg", "2d", 0.5, 0, 0.5], ["Mg", "8l", 0, 0.1846, 0.3359], ["Cu", "4j", 0.5, 0, 0.2552]], "relaxed_in": "r²SCAN", "starting_structure": "a calculated one from the Alexandria database"}, "values": {"plasma_frequency_eV": 4.97, "rms_fermi_velocity_1e5_m_per_s": 5.6, "resistivity_times_mean_free_path_1e-16_ohm_m2": 12.9, "lowest_plasma_frequency_eV": 4.5, "highest_plasma_frequency_eV": 5.8, "resistivity_times_mean_free_path_along_best_axis_1e-16_ohm_m2": 9.38, "resistivity_times_mean_free_path_along_worst_axis_1e-16_ohm_m2": 16.0}, "ground_state": {"method": "r²SCAN", "program": "dft", "energy_above_hull_meV_per_atom": 50, "magnetic_order": "none"}, "notes_on_the_results": {"notes": ["The plasma frequency is 5.80 eV along a, 4.51 along b and 4.50 along c, with a root mean square of 4.97. On their own k-mesh, these sums have 0.72 states per eV and atom at the Fermi level.", "The resistivity times λ is 9.38 × 10⁻¹⁶ Ω m² along a, 15.9 along c and 16.0 along b, with a harmonic mean of 12.9."]}, "run_times": {"this_property": ["r²SCAN single point with band energies (8 atoms, 288 k-points, bands at 78 k-points): 21 s on 4 vCPUs (AMD EPYC).", "r²SCAN single point with band energies, 6 runs (8 atoms, 288 k-points): from 10 s (bands at 188 k-points) to 23 s (bands at 1,272 k-points) on 16 vCPUs (AMD EPYC), summing to 89 s.", "BoltzTraP2, band interpolation and Boltzmann transport, 4 runs (8 atoms, 6 bands): from 7 s (188 irreducible k-points) to 14 s (1,272 irreducible k-points) on 4 vCPUs (Intel Xeon), summing to 37 s.", "Together these used 28 vCPU-minutes."]}}